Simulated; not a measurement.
{"formula": "EuHgPb", "space_group": "P6_3mc", "property": "magnetic moments under pressure", "method": {"name": "r²SCAN, from cells of slightly less and more volume with the shape and atoms relaxed, at 0 K", "program": "dft", "known_error": "In our tests of r²SCAN on three strongly magnetic metals, the net moment's fall with pressure was within 12% of the measured one in two of them, but three times too small in YFe₂, and in 29 crystals whose d ln m/d ln V was 1 or more, another meta-GGA found no magnetic order in half, and typically differed by a factor of two in the rest."}, "notes": ["The values leave out spin–orbit coupling.", "The remaining notes are on the crystal's structure and ground state.", "r²SCAN puts Eu's filled 4f levels too high, which narrows the gap of a compound of divalent Eu or closes it, and its volume can be 5% too small.", "r²SCAN can choose the wrong magnetic order in a metal."], "caution": "The crystal's structure or ground state is in some doubt; see the notes after the results.", "values": {"log_moment_slope_with_log_volume": 0.0, "hydrostatic_bulk_modulus_GPa": 40.9}, "structure": {"cell": {"a": 5.019, "c": 8.026}, "sites": [["Eu", "2a", 0, 0, 0], ["Hg", "2b", "1/3", "2/3", 0.1895], ["Pb", "2b", "1/3", "2/3", 0.7851]], "relaxed_in": "r²SCAN", "starting_structure": "a calculated one from the Materials Project"}, "ground_state": {"method": "r²SCAN", "program": "dft", "energy_above_hull_meV_per_atom": 0, "magnetic_order": "antiferromagnetic", "kind_of_order_is_decided_in_this_method": false}, "notes_on_the_results": {"notes": ["With 2% less and more volume (steps of 0.02 in ln V), and the shape and atoms relaxed, in the same magnetic order, the pressure changes by +0.86 and −0.78 GPa, which is a bulk modulus of 40.9 GPa. Each 1% of volume changes a by 0.22% and c by 0.56%.", "The integral of the spin density's size, which is 2.41 μB per atom, changes by 0.00% when squeezed and by 0.00% when stretched, so d ln m/d ln V is 0.00.", "The remaining notes are on the crystal's structure and ground state.", "Learned potentials relaxed some other structures of this formula and put them higher, and DFT didn't calculate them, so one may still be lower.", "The magnetic order is undecided, since the lowest states are too close to rank with confidence.", "Spin–orbit coupling takes the ground state's density of states at the Fermi level from 0.17 to 0.23 per eV per atom."]}, "run_times": {"this_property": ["r²SCAN relaxation in a fixed cell, 6 runs (24 atoms, 120 k-points, spin-polarised): from 2.3 min (1 step) to 4.0 min (3 steps) on 16 vCPUs (AMD EPYC), summing to 20 min."]}}